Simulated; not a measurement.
{"formula": "Ti4CuZnC2", "space_group": "P-6m2", "property": "relaxed structure and formation energy", "method": {"name": "r²SCAN", "program": "dft", "known_error": "On alloys and other crystals with few anions or none in our tests, it missed measured formation enthalpies by 0.05 eV per atom and volumes by 1.5% on average. Its competing phases and elements may have used any of our builds. Put on one zero, their energies agreed within 0.13 meV per atom in nine of ten, but about one magnetic run in fifty ended in another state."}, "notes": ["A learned potential took the relaxation's first steps, and DFT finished it. No distortion of lower symmetry was looked for, except any that an order of spins or orbitals brings, so the crystal may be unstable against one.", "The hull is built from a list of measured and predicted phases of these elements, in the same method. Most of those were relaxed by a learned potential and then loosely by DFT, which in a few left the potential's cell as it was.", "In our tests the cohesive energies of 22 transition metals missed by 0.4 eV per atom on average, and a compound carries its elements' errors in proportion.", "The states at the Fermi level are averaged over about 0.1 eV.", "A label such as Ti1 counts that element's sites, in the structure's order.", "Our list of phases has no other structure of this formula, so none was compared."], "caution": "Some of these results are doubtful; see the notes after them.", "values": {"formation_energy_eV_per_atom": -0.541, "energy_above_hull_meV_per_atom": 106, "cohesive_energy_eV_per_atom": 5.46, "band_gap_eV": 0.0, "states_at_fermi_level_per_eV_per_atom": 0.56, "unenhanced_sommerfeld_coefficient_mJ_per_K2_per_mol_of_atoms": 1.32, "density_g_per_cm3": 5.38, "volume_Å3_per_atom": 13.28, "magnetic_order": "ferromagnetic", "kind_of_order_is_decided_in_this_method": false, "net_moment_μB_per_formula_unit": 0.38, "dimensions_of_bonding": 3, "is_polar": false, "nearest_neighbours_Å": {"Ti–C": 2.09, "Ti–Cu": 2.72, "Ti–Zn": 2.85}, "neighbours": {"Ti1": "3 C at 2.09 Å, 3 Zn at 2.85 Å and 9 Ti (3 at 2.93 and 6 at 3.03 Å)", "Ti2": "3 C at 2.12 Å, 3 Cu at 2.72 Å and 9 Ti (3 at 2.93 and 6 at 3.03 Å)", "Cu": "6 Ti at 2.72 Å and 6 Cu at 3.03 Å [anticuboctahedron]", "Zn": "6 Ti at 2.85 Å and 6 Zn at 3.03 Å [anticuboctahedron]", "C": "6 Ti (3 at 2.09 and 3 at 2.12 Å) [CTi₆ octahedron]"}, "lowest_mixture_of_other_formulas": [{"formula": "Ti3C2", "space_group": "Fddd", "share_of_atoms": 0.547, "formation_energy_eV_per_atom": -0.903, "structure_is_from": "Alexandria"}, {"formula": "Ti3Zn3C", "space_group": "Fd-3m", "share_of_atoms": 0.219, "formation_energy_eV_per_atom": -0.521, "structure_is_from": "the Materials Project"}, {"formula": "TiCu2Zn", "space_group": "Fm-3m", "share_of_atoms": 0.125, "formation_energy_eV_per_atom": -0.19, "structure_is_from": "the Materials Project"}, {"formula": "Ti3Cu4", "space_group": "I4/mmm", "share_of_atoms": 0.109, "formation_energy_eV_per_atom": -0.14, "structure_is_from": "the Materials Project"}], "energy_above_that_mixture_meV_per_atom": 106}, "structure": {"cell": {"a": 3.028, "c": 13.384}, "sites": [["Ti", "2g", 0, 0, 0.3314], ["Ti", "2h", "1/3", "2/3", 0.1561], ["Cu", "1a", 0, 0, 0], ["Zn", "1d", "1/3", "2/3", 0.5], ["C", "2i", "2/3", "1/3", 0.2453]], "relaxed_in": "r²SCAN", "before_relaxation": {"source": "a calculated one from the Open Quantum Materials Database", "space_group": "P-6m2", "cell": {"a": 3.036, "c": 13.46}, "sites": [["Ti", "2g", 0, 0, 0.3313], ["Ti", "2h", "1/3", "2/3", 0.1567], ["Cu", "1a", 0, 0, 0], ["Zn", "1d", "1/3", "2/3", 0.5], ["C", "2i", "2/3", "1/3", 0.2451]]}}, "notes_on_the_results": {"notes": ["Through its 3 C, each Ti shares edges with 3 Ti, and corners with 9 Ti (Ti–C–Ti 91 to 179°). That count leaves out Cu and Zn.", "The formation energy is relative to ω-Ti (lower in r²SCAN than its usual form), fcc Cu, hcp Zn and graphite.", "The magnetic order is undecided, since the lowest states are too close to rank with confidence. DFT often gives a metal weak moments that the real one lacks, so this one's may not be real."]}, "run_times": {"relaxation_and_ground_state": ["The learned potential PET-MAD, first guess at the structure, which DFT may not use (8 atoms): 14 s on 4 vCPUs (AMD EPYC).", "r²SCAN single point, 9 runs: from 8 s (8 atoms, 432 k-points, light settings) to 52 s (16 atoms, 288 k-points, spin-polarised, light settings) on 4 vCPUs, summing to 3.9 min.", "r²SCAN single point, 2 runs (16 atoms, 288 k-points, spin-polarised, light settings): 42 to 52 s each on 16 vCPUs (AMD EPYC).", "r²SCAN relaxation (8 atoms, 432 k-points, spin-polarised, 6 steps): 15 s on 16 vCPUs (AMD EPYC).", "r²SCAN single point with band energies (8 atoms, 1,024 k-points, bands at 174 k-points, spin-polarised): 16 s on 16 vCPUs (AMD EPYC).", "Together these used 50 vCPU-minutes."]}}